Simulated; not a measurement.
{"formula": "Mn2GaAl", "space_group": "Pmmm", "property": "Raman spectrum", "method": {"name": "harmonic modes at Γ, from force constants by displacements in r²SCAN", "program": "The DFT code, with our own scripts for the modes and their symmetries", "known_error": "In our tests on 8 metals, half of 23 measured Raman lines were met within 2.1%, but three were 13 to 15% off."}, "notes": ["The lines' areas aren't calculated.", "Scattering by magnons is left out.", "The k-points can move a metal's low modes far: in our tests a denser mesh raised one by half in one metal, and made a large imaginary one real in another.", "The remaining notes are on the crystal's structure and ground state.", "r²SCAN can give a metal moments that are too large, or that the real one lacks, and can choose the wrong order.", "r²SCAN's large moments on Mn made several metals' volumes over 5% too large in our tests."], "caution": "Some of these results are doubtful; see the notes after them.", "values": {"lines_allowed_by_symmetry": 3, "strongest_line_cm-1": null, "strongest_line_percent_of_area": null, "strongest_line_efficiency_1e-9_per_cm_per_sr": null, "total_efficiency_1e-9_per_cm_per_sr": null, "lines": [{"frequency_cm-1": 146, "symmetry": "B2g", "kinetic_energy_and_motion": "Mn 100%"}, {"frequency_cm-1": 195, "symmetry": "B3g", "kinetic_energy_and_motion": "Mn 100%"}, {"frequency_cm-1": 242, "symmetry": "Ag", "kinetic_energy_and_motion": "Mn 100%"}], "optical_modes_by_where_symmetry_allows_them": {"Raman": "Ag + B2g + B3g", "infrared": "2B1u + 2B2u + 2B3u"}}, "structure": {"cell": {"a": 2.784, "b": 3.63, "c": 5.54}, "sites": [["Mn", "2q", 0, 0, 0.2501], ["Ga", "1f", 0.5, 0.5, 0], ["Al", "1h", 0.5, 0.5, 0.5]], "relaxed_in": "r²SCAN", "starting_structure": "a calculated one from the Alexandria database"}, "ground_state": {"method": "r²SCAN", "program": "dft", "energy_above_hull_meV_per_atom": 0, "magnetic_order": "antiferromagnetic"}, "notes_on_the_results": {"notes": ["In r²SCAN the crystal has no gap, so any laser would be in resonance.", "A separate calculation of its harmonic spectrum, by frozen waves, found no imaginary mode at its own wavevectors.", "The remaining notes are on the crystal's structure and ground state.", "The crystal's relaxation began in space group P4/mmm with 4 atoms in the primitive cell, and didn't keep that symmetry."]}, "run_times": {"this_property": ["r²SCAN finite-difference Γ-point phonons with their ground state (8 atoms, 780 k-points, spin-polarised): 6.6 min on 16 vCPUs (AMD EPYC)."]}}